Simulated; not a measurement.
{"series": "Ions by the loss of H from GeHₙBr, in the gas", "what_changes": "the number of H ligands, n", "about": "These values are gathered from the members' own records, and the series may have further members that aren't given here. A pair of members is compared in the methods that have both. The methods disagree on it if two put it in opposite orders, each by more than any stated margin, and it's otherwise too close to tell if one is within that margin. Signs are counted likewise. A percentage is null where the mean size is within the margin. Agreement between methods doesn't show that they're right.", "quantities": [{"quantity": "the threshold at 0 K of dissociative attachment, with the electron on what is lost, in eV", "methods_and_checks": ["A threshold is the least energy that an electron has to bring for the parts at rest, with no barrier or resonance calculated, and a negative one means that the step gives out energy. Single points in PySCF, in a triple-zeta basis with diffuse functions (quadruple zeta for CCSD(T)), on ωB97X-D3(BJ) structures, with a shared spin–orbit shift and, unless the value is vertical, zero-point energy. A member may never have been made. Each ion has the lowest form that any start reached. Other isomers weren't searched for, and may lie lower. Thresholds of attachment aren't checked against measurements."], "members": [{"member": "e⁻ + GeHBr → GeBr + H⁻", "ωB97M-V": 1.99, "PBE0-D3(BJ)": 2.07, "r²SCAN-D4": 2.02, "B2GP-PLYP-D3(BJ)": 2.17, "CCSD(T)": 2.05}, {"member": "e⁻ + GeH2Br → GeHBr + H⁻", "ωB97M-V": 1.1, "PBE0-D3(BJ)": 1.33, "r²SCAN-D4": 1.36, "B2GP-PLYP-D3(BJ)": 1.36, "CCSD(T)": 1.2}, {"member": "e⁻ + GeH3Br → GeH2Br + H⁻", "ωB97M-V": 2.69, "PBE0-D3(BJ)": 2.76, "r²SCAN-D4": 2.67, "B2GP-PLYP-D3(BJ)": 2.91, "CCSD(T)": 2.8}], "agreement": {"margin": 0.05, "all methods": {"on_each_member's_sign": {"agree": 3, "disagree": 0}, "on_each_pair's_order": {"agree": 3, "disagree": 0}}, "PBE0-D3(BJ) against ωB97M-V": {"on_each_member's_sign": {"agree": 3, "disagree": 0}, "on_each_pair's_order": {"agree": 3, "disagree": 0}, "mean_difference": 0.127, "mean_absolute_difference_as_percent_of_the_mean_size": 6.6, "mean_absolute_difference_in_changes_between_members_as_percent_of_their_mean_size": 10.1}, "r²SCAN-D4 against ωB97M-V": {"on_each_member's_sign": {"agree": 3, "disagree": 0}, "on_each_pair's_order": {"agree": 3, "disagree": 0}, "mean_difference": 0.09, "mean_absolute_difference_as_percent_of_the_mean_size": 5.4, "mean_absolute_difference_in_changes_between_members_as_percent_of_their_mean_size": 17.6}, "B2GP-PLYP-D3(BJ) against ωB97M-V": {"on_each_member's_sign": {"agree": 3, "disagree": 0}, "on_each_pair's_order": {"agree": 3, "disagree": 0}, "mean_difference": 0.22, "mean_absolute_difference_as_percent_of_the_mean_size": 11.4, "mean_absolute_difference_in_changes_between_members_as_percent_of_their_mean_size": 5.0}, "CCSD(T) against ωB97M-V": {"on_each_member's_sign": {"agree": 3, "disagree": 0}, "on_each_pair's_order": {"agree": 3, "disagree": 0}, "mean_difference": 0.09, "mean_absolute_difference_as_percent_of_the_mean_size": 4.7, "mean_absolute_difference_in_changes_between_members_as_percent_of_their_mean_size": 3.1}}}, {"quantity": "the threshold at 0 K of dissociative ionisation, in eV", "methods_and_checks": ["A threshold is the least energy that an electron has to bring for the parts at rest, with no barrier or resonance calculated, and a negative one means that the step gives out energy. Single points in PySCF, in a triple-zeta basis with diffuse functions (quadruple zeta for CCSD(T)), on ωB97X-D3(BJ) structures, with a shared spin–orbit shift and, unless the value is vertical, zero-point energy. A member may never have been made. Each ion has the lowest form that any start reached. Other isomers weren't searched for, and may lie lower. The check that follows covers only the members that are marked as within it. On 16 measured thresholds of dissociative ionisation (of halomethanes, three hydrides and three carbonyls), ωB97M-V is off by a mean of 0.25 eV (2.1%), which passes the limit of 3% that was set beforehand, as do its trends."], "members": [{"member": "e⁻ + GeHBr → GeBr⁺ + H + 2 e⁻", "ωB97M-V": 10.01, "PBE0-D3(BJ)": 10.0, "r²SCAN-D4": 10.09, "B2GP-PLYP-D3(BJ)": 9.94, "CCSD(T)": 10.08}, {"member": "e⁻ + GeH2Br → GeHBr⁺ + H + 2 e⁻", "ωB97M-V": 11.05, "PBE0-D3(BJ)": 11.02, "r²SCAN-D4": 11.11, "B2GP-PLYP-D3(BJ)": 11.0, "CCSD(T)": 11.17}, {"member": "e⁻ + GeH3Br → GeH2Br⁺ + H + 2 e⁻", "ωB97M-V": 11.29, "PBE0-D3(BJ)": 11.24, "r²SCAN-D4": 11.33, "B2GP-PLYP-D3(BJ)": 11.23, "CCSD(T)": 11.38}], "agreement": {"margin": 0.05, "all methods": {"on_each_member's_sign": {"agree": 3, "disagree": 0}, "on_each_pair's_order": {"agree": 3, "disagree": 0}}, "PBE0-D3(BJ) against ωB97M-V": {"on_each_member's_sign": {"agree": 3, "disagree": 0}, "on_each_pair's_order": {"agree": 3, "disagree": 0}, "mean_difference": -0.03, "mean_absolute_difference_as_percent_of_the_mean_size": 0.3, "mean_absolute_difference_in_changes_between_members_as_percent_of_their_mean_size": 3.1}, "r²SCAN-D4 against ωB97M-V": {"on_each_member's_sign": {"agree": 3, "disagree": 0}, "on_each_pair's_order": {"agree": 3, "disagree": 0}, "mean_difference": 0.06, "mean_absolute_difference_as_percent_of_the_mean_size": 0.6, "mean_absolute_difference_in_changes_between_members_as_percent_of_their_mean_size": 3.1}, "B2GP-PLYP-D3(BJ) against ωB97M-V": {"on_each_member's_sign": {"agree": 3, "disagree": 0}, "on_each_pair's_order": {"agree": 3, "disagree": 0}, "mean_difference": -0.06, "mean_absolute_difference_as_percent_of_the_mean_size": 0.6, "mean_absolute_difference_in_changes_between_members_as_percent_of_their_mean_size": 1.6}, "CCSD(T) against ωB97M-V": {"on_each_member's_sign": {"agree": 3, "disagree": 0}, "on_each_pair's_order": {"agree": 3, "disagree": 0}, "mean_difference": 0.0933, "mean_absolute_difference_as_percent_of_the_mean_size": 0.9, "mean_absolute_difference_in_changes_between_members_as_percent_of_their_mean_size": 3.9}}}, {"quantity": "the threshold at 0 K of dissociative attachment, with the electron on what remains, in eV", "methods_and_checks": ["A threshold is the least energy that an electron has to bring for the parts at rest, with no barrier or resonance calculated, and a negative one means that the step gives out energy. Single points in PySCF, in a triple-zeta basis with diffuse functions (quadruple zeta for CCSD(T)), on ωB97X-D3(BJ) structures, with a shared spin–orbit shift and, unless the value is vertical, zero-point energy. A member may never have been made. Each ion has the lowest form that any start reached. Other isomers weren't searched for, and may lie lower. Thresholds of attachment aren't checked against measurements."], "members": [{"member": "e⁻ + GeHBr → GeBr⁻ + H", "ωB97M-V": 1.43, "PBE0-D3(BJ)": 1.25, "r²SCAN-D4": 1.22, "B2GP-PLYP-D3(BJ)": 1.36, "CCSD(T)": 1.38}, {"member": "e⁻ + GeH2Br → GeHBr⁻ + H", "ωB97M-V": 0.5, "PBE0-D3(BJ)": 0.48, "r²SCAN-D4": 0.52, "B2GP-PLYP-D3(BJ)": 0.52, "CCSD(T)": 0.52}, {"member": "e⁻ + GeH3Br → GeH2Br⁻ + H", "ωB97M-V": 1.02, "PBE0-D3(BJ)": 1.01, "r²SCAN-D4": 1.03, "B2GP-PLYP-D3(BJ)": 1.08, "CCSD(T)": 1.1}], "agreement": {"margin": 0.05, "all methods": {"on_each_member's_sign": {"agree": 3, "disagree": 0}, "on_each_pair's_order": {"agree": 3, "disagree": 0}}, "PBE0-D3(BJ) against ωB97M-V": {"on_each_member's_sign": {"agree": 3, "disagree": 0}, "on_each_pair's_order": {"agree": 3, "disagree": 0}, "mean_difference": -0.07, "mean_absolute_difference_as_percent_of_the_mean_size": 7.1, "mean_absolute_difference_in_changes_between_members_as_percent_of_their_mean_size": 18.3}, "r²SCAN-D4 against ωB97M-V": {"on_each_member's_sign": {"agree": 3, "disagree": 0}, "on_each_pair's_order": {"agree": 3, "disagree": 0}, "mean_difference": -0.06, "mean_absolute_difference_as_percent_of_the_mean_size": 8.1, "mean_absolute_difference_in_changes_between_members_as_percent_of_their_mean_size": 24.7}, "B2GP-PLYP-D3(BJ) against ωB97M-V": {"on_each_member's_sign": {"agree": 3, "disagree": 0}, "on_each_pair's_order": {"agree": 3, "disagree": 0}, "mean_difference": 0.00333, "mean_absolute_difference_as_percent_of_the_mean_size": 5.1, "mean_absolute_difference_in_changes_between_members_as_percent_of_their_mean_size": 14.0}, "CCSD(T) against ωB97M-V": {"on_each_member's_sign": {"agree": 3, "disagree": 0}, "on_each_pair's_order": {"agree": 3, "disagree": 0}, "mean_difference": 0.0167, "mean_absolute_difference_as_percent_of_the_mean_size": 5.1, "mean_absolute_difference_in_changes_between_members_as_percent_of_their_mean_size": 14.0}}}]}